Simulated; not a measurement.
{"formula": "Fe3Pt4Ga", "space_group": "Pmmm", "property": "magnetocrystalline anisotropy and orbital moments", "method": {"name": "r²SCAN with spin–orbit coupling, in the projected form, by second variation, summed by tetrahedra", "program": "dft", "known_error": "On 20 ferromagnetic metals in our tests, given their measured structures and orders, it had the measured easy direction for 16 and the anisotropy constant within a factor of two for 10, but another order can reverse its sign. r²SCAN has no unique form for spins that can tilt. On 60 random magnets with small cells, in the DFT code but with smearing, older PAW data and coarser k-meshes, the spin–orbit part in its multicollinear form, which we trust less, differed from the projected form's by a median of 21%, and had the other sign for 6. In the projected form, second variation came within 10% of self-consistent runs for 56 of the 58 of those that had both."}, "notes": ["The anisotropy is for 0 K, and includes the dipolar energy. We haven't tested the orbital moments against measurements.", "An element's sites are numbered as they come in the structure.", "The remaining notes are on the crystal's structure and ground state.", "r²SCAN puts the magnetic metals Cr, Fe and Co too low in energy beside many of their compounds, so one that has been made can seem unstable, most of all where that element is among its competing phases.", "r²SCAN can give a metal moments that are too large, or that the real one lacks, and can choose the wrong order."], "caution": "Some of these results are doubtful; see the notes after them.", "structure": {"cell": {"a": 3.683, "b": 3.926, "c": 7.817}, "sites": [["Fe", "1a", 0, 0, 0], ["Fe", "2r", 0, 0.5, 0.2393], ["Pt", "1f", 0.5, 0.5, 0], ["Pt", "1h", 0.5, 0.5, 0.5], ["Pt", "2s", 0.5, 0, 0.2482], ["Ga", "1c", 0, 0, 0.5]], "relaxed_in": "r²SCAN", "starting_structure": "a calculated one from the Alexandria database"}, "values": {"anisotropy_constant_MJ_per_m3": 0.11, "anisotropy_energy_meV_per_magnetic_atom": 0.026, "easy_axis": "b", "hard_axis": "c", "direction_is_clear_of_the_k_point_error": false, "spin_magnetisation_T": 1.11, "orbital_moments_μB": {"spins along b": {"Fe1": 0.037, "Fe2": 0.093, "Pt1": 0.076, "Pt2": 0.05, "Pt3": 0.059, "Ga": -0.003}, "spins along a": {"Fe1": 0.058, "Fe2": 0.082, "Pt1": 0.073, "Pt2": 0.056, "Pt3": 0.064, "Ga": -0.001}}}, "ground_state": {"method": "r²SCAN", "program": "dft", "energy_above_hull_meV_per_atom": 31, "magnetic_order": "ferromagnetic"}, "notes_on_the_results": {"notes": ["Spin–orbit coupling is added to the collinear state by second variation. In r²SCAN the spin moments within atomic spheres are Fe1 3.24, Fe2 3.32, Pt1 0.41, Pt2 0.23, Pt3 0.32, Ga −0.05 μB. The magnetic atoms are taken to be those of Fe1 and Fe2.", "The easiest direction comes out as b. Spins along a cost 0.0259 meV per magnetic atom more, and along c, the hardest, 0.0302. The barrier between the first two is K = 0.110 MJ/m³, to within about 0.091 from the k-points and how they are summed. K is too near its error, so which direction is easier isn't settled.", "In meV per magnetic atom, the energy along a less that along b is made of +0.0038 from spin–orbit coupling in second variation with smearing, −0.0033 from removing the smearing and +0.0254 from the dipolar fields between the atoms (without a sample's shape). Half the change in each element's spin–orbit energy is Fe +0.3368, Pt −0.1579, Ga −0.0287. That splits what two elements cause together equally between them, and would add up to the first part if second order were exact. Here the shares add up to +0.1502, which is far from it, so they are at best a rough guide to which element causes the anisotropy.", "Orbital moments are means over a site's atoms, projected on orthogonalised (Löwdin) atomic orbitals, in second variation, and positive where parallel to the atom's spin.", "The anisotropy field 2|K|/M would be 0.250 T and the hardness 0.34, but no field, magnetic hardness or energy product is given as a value, since K's sign isn't settled.", "The elements' parts add up to far more than the first part, as second order isn't enough, so second variation may be far off a self-consistent result.", "The dipolar part is summed over the spin density of the run without spin–orbit coupling. It leaves out each atom's field on itself, taking an atom to be all the points that lie nearest to it. With touching spheres as the atoms, it would be +0.0243 meV per magnetic atom, in place of +0.0254.", "In its projected form, r²SCAN sees the spin density only along the direction that is being tested, so a tilt of the spins away from that direction has no exchange field.", "By the DFT code's own check, second variation's spin–orbit part may be off even in sign, through terms of higher order in the coupling or too coarse a k-mesh.", "The finest k-mesh has 13,230 points. The directions' energies are summed on it by tetrahedra, which have no smearing but converge more slowly with the k-mesh. The density, the spin and orbital moments and the elements' shares have a Gaussian smearing of 0.1 eV. The PAW data and the cutoff, of 627 eV, are the defaults of the DFT code."]}, "run_times": {"this_property": ["r²SCAN single point (8 atoms, 490 k-points, spin-polarised): 55 s on 8 vCPUs (Intel Xeon).", "NumPy and SciPy, dipolar sum over the spin density: 8 s on 8 vCPUs (Intel Xeon).", "r²SCAN single point with force-theorem magnetic anisotropy, continued from the converged state, 2 runs (8 atoms, 490 k-points, spin-polarised): 6.7 min (3,920-point k-mesh for the non-self-consistent bands) and 11 min (13,230-point k-mesh for the non-self-consistent bands) on 8 vCPUs (Intel Xeon).", "Together these used 2.4 vCPU-hours."]}}